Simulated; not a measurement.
{"step": "Al(CH3CH(CH2)CH3)2(acac)* → Al(CH3CH(CH2)CH3)2* + acac*", "abbreviations": {"CH3CH(CH2)CH3": "isobutyl, C4H9", "acac": "acetylacetonate, C5H7O2"}, "face": "θ-CuAl₂(001)", "about": "Part of a network of reactions for the thermal atomic layer deposition of CuAl2 on itself. The slab was cut from the crystal at rev-vdW-DF2's lattice (a = 6.044, c = 4.870 Å), and is 7.1 Å thick, with its lowest 55% of atoms held and Al outermost. In rev-vdW-DF2 it had the lowest surface energy of 29 endings of 9 low-index faces that aren't polar, each in its smallest cell, at chemical potentials midway between those of the film's equilibria with its two neighbouring solids. In rev-vdW-DF2's tests of this slab with Cl, CO and an adatom, a finer k-mesh than the energies' moved an energy of adsorption by up to 0.07 eV (5.8%), a wider cell (where the site was the same) by 0.02 eV (1.8%), and more held layers by 0.10 eV (8.0%), where the percentages are of those energies' mean size. The film is taken to be this form of the crystal, though it may grow in another, or be amorphous.", "method": "Plane-wave PAW DFT in our DFT code. rev-vdW-DF2 made the structures and vibrations, from starts that learned potentials proposed, and r²SCAN+rVV10, optB88-vdW and RPBE are single points on those structures. optB88-vdW is close kin to rev-vdW-DF2, so their agreement shows little, and RPBE has no dispersion, so it binds large fragments too weakly. A star marks what is adsorbed. Each fragment is alone in its cell on a clean face, where a film that grows is crowded and rough. Energies are electronic, with no zero-point energy unless they say so. The slab is Al80Cu30, with its lowest 60 atoms held, in a cell of 1.83 nm² by 27.5 Å, with a dipole correction. Its k-mesh is 2×2 shifted for structures and 3×3 for energies, which are extrapolated from a Gaussian smearing of 0.2 eV. Each energy had a search for lower electronic states. rev-vdW-DF2's also tested for a magnet, and the other methods have spin only where it found one. Wavenumbers are with the slab held still, so by the reduced mass the stretch of a bond to one of its atoms is too low, by up to about half where that atom is much the lighter. Reactants and products are each at their lowest found, and apart, from runs that aren't among those timed here. Free molecules and solids were relaxed in rev-vdW-DF2 too, in cells and meshes of their own, and each method has one cutoff for them and the slab. Atoms count as bonded within 1.22 times the sum of their covalent radii plus 0.1 Å, and hollows of different stacking aren't told apart.", "search": "The learned potential PET-MAD began 32 scans, and refined the lowest, which it also tried at 24 other places. Another learned potential climbed from 32 copies of the lowest tops. DFT tried 1 of the lowest paths, and a lower one may exist. Moves between sites and conformers are taken to be faster than the step. One calculator jumped between all these structures, which is the likely cause of any warning on its trajectory's energy.", "known_errors": ["Against 15 barriers of small molecules on Ru, Rh, Ir and NiAl, derived from measurements (three are those of functionals that match molecular beams, one of them RPBE), the mean absolute error was 0.41 eV (46% of the mean size) in rev-vdW-DF2, 0.50 (55%) in r²SCAN+rVV10, 0.35 (39%) in optB88-vdW and 0.16 (18%) in RPBE. On average rev-vdW-DF2 put the 7 from the gas 0.56 eV (77%) too low, the 5 splittings on the surface 0.29 eV (31%) too low and the 3 recombinations 0.28 eV (22%) too high. In rev-vdW-DF2, 29 differences between them of over 0.2 eV (0.87 on average) were 58% off, and 86% had the right sign. So rev-vdW-DF2 missed our pass mark (0.2 eV and 25%, with differences under 50% off and 85% right in sign). RPBE met it. Trends between faces are barely tested. No measured case had a halogen, a precursor or a large ligand, or was on Mo or a silicide.", "In all 26 whole reactions that were checked against tabulated enthalpies (of metal halides, carbonyls and RuO₄), all four methods put the way from the gaseous precursor to the film too far uphill, by a mean 1.6 to 1.9 eV a molecule (47% to 57% of the mean size). Their spread doesn't show this error, and how it's shared among the steps is unknown.", "A random 162 steps were searched again on PET-MAD alone, about three times as hard and from another seed. In rev-vdW-DF2 its top was over 0.1 eV lower (about 14% of a typical barrier) in 24, and that much higher in 11. Only 10 of the lower ones were converged saddles that lead to the products, and those were at most 0.5 eV lower.", "As a test of the program alone, VASP made r²SCAN+rVV10 single points on the same structures for 1099 steps of smaller fragments without spin. Its barriers differed from our DFT code's by a mean 0.004 eV (0.6% of their mean size), and by at most 0.03."], "outcome": "The top is a saddle that was converged on DFT's forces, with a negative curvature along its mode. DFT relaxations from its two sides gave the structures before and after it. Those could stop at 0.05 eV/Å, so either may be a shelf and no true minimum. It's the highest point of a path of several stages, not all of which DFT followed. The reactants are still whole on both sides of this saddle, so it only changes how they're bound. ", "top_above_the_reactants_eV": {"r²SCAN+rVV10": 1.59, "optB88-vdW": 1.71, "RPBE": 1.46}, "top_above_the_free_molecule_eV": {"r²SCAN+rVV10": -0.57, "optB88-vdW": -0.7, "RPBE": 1.39, "signs": "differ, but only by RPBE's"}, "reaction_energy_eV": {"rev-vdW-DF2": 0.46, "optB88-vdW": 0.44, "RPBE": 0.27, "signs": "agree"}, "rates": {"about": "By transition-state theory, at kT/h over the highest in free energy of the top and the two sides, with no tunnelling, diffusion or count of equivalent paths. Where two fragments meet, a constant is per site, and is to be multiplied by both coverages. The adsorbate's atoms vibrate harmonically on a rigid slab, with imaginary modes and those under 50 cm⁻¹ raised to that, which understates the entropy of what is loosely bound.", "°C": [200, 300, 400], "forward": {"rev-vdW-DF2_zero_point_change_to_the_top_eV": -0.06, "rev-vdW-DF2_prefactor_over_the_top_at_300_°C_per_s": "1.4e+14", "log10_rate_constant_per_s": {"rev-vdW-DF2": [-3.2, -0.1, 2.0], "r²SCAN+rVV10": [-2.3, 0.6, 2.7], "optB88-vdW": [-3.5, -0.4, 1.9], "RPBE": [-0.8, 1.8, 3.7], "range": [2.7, 2.2, 1.8], "range_without_RPBE": [1.2, 1.0, 0.8]}}, "backward": {"rev-vdW-DF2_zero_point_change_to_the_top_eV": 0.0, "rev-vdW-DF2_prefactor_over_the_top_at_300_°C_per_s": "4.5e+12", "log10_rate_constant_per_s": {"rev-vdW-DF2": [-0.4, 1.9, 3.5], "r²SCAN+rVV10": [0.8, 2.9, 4.3], "optB88-vdW": [-0.9, 1.5, 3.2], "RPBE": [0.0, 2.2, 3.8], "range": [1.7, 1.4, 1.1], "range_without_RPBE": [1.7, 1.4, 1.1]}}, "from_the_gas": {"about": "Of an ideal gas that is trapped at every collision, and then either leaves or takes this step, on 15 sites a nm².", "collisions_per_site_and_s_at_10_Pa": [5200.0, 4700.0, 4400.0], "log10_chance_per_collision": {"rev-vdW-DF2": [-1.5, -2.4, -3.0], "r²SCAN+rVV10": [-0.7, -1.6, -2.3], "optB88-vdW": [-0.1, -0.6, -1.4], "RPBE": [-21.4, -18.8, -16.9], "range": [21.3, 18.2, 15.5], "range_without_RPBE": [1.4, 1.8, 1.6]}}}, "in_rev-vdW-DF2": {"apart": {"Al(CH3CH(CH2)CH3)2(acac)*": "O to 1 Al (×2); C to 1 Al", "Al(CH3CH(CH2)CH3)2*": "Al to 2 Al", "acac*": "C to 1 Al (×2); O to 2 Al; O to 1 Al"}, "along_the_path": {"before": {"eV_against_the_top_on_the_structures_mesh": -1.51, "parting_Al1–O33_Å": 1.87, "bonded": "C to 1 Al (×2); O to 1 Al"}, "top": {"eV_against_the_top_on_the_structures_mesh": 0.0, "parting_Al1–O33_Å": 1.89, "bonded": "Al to 2 Al; C to 1 Al (×2); O to 1 Al (×2)"}, "after": {"eV_against_the_top_on_the_structures_mesh": -0.01, "parting_Al1–O33_Å": 1.88, "bonded": "Al to 2 Al; C to 1 Al (×3); O to 1 Al (×2)"}}, "at_the_top": {"bonds_to_the_slab_Å": {"Al1–Al(s)": [2.77, 3.06], "C32–Al(s)": [2.09], "O33–Al(s)": [1.86], "C34–Al(s)": [2.07], "O41–Al(s)": [2.34]}, "own_bonds_Å": {"Al1–C2": 2.0, "C2–C5": 1.54, "C5–C7": 1.53, "C5–C11": 1.53, "Al1–C15": 1.99, "C15–C18": 1.54, "C18–C20": 1.53, "C18–C24": 1.53, "C28–C32": 1.52, "Al1–O33": 1.89, "C32–O33": 1.49, "C32–C34": 1.54, "C34–C36": 1.48, "C36–C37": 1.5, "C36–O41": 1.25}, "bader_charge_e": "not given, as its basins were doubtful", "work_function_eV": {"clean": 4.06, "with_it": 3.67}, "largest_move_of_a_slab_atom_Å": 0.58, "wavenumbers_cm-1": "35i 26 35 42 47 59 68 72 88 90 98 105 109 114 125 131 177 183 204 217 237 243 248 259 271 278 313 328 343 352 366 382 396 414 459 480 501 540 553 613 625 641 654 659 747 792 796 804 897 902 904 913 927 942 945 952 968 988 1001 1003 1011 1038 1052 1068 1100 1144 1156 1161 1162 1166 1187 1191 1257 1289 1294 1304 1321 1332 1340 1346 1350 1359 1361 1375 1383 1401 1412 1422 1424 1433 1435 1439 1440 1442 1449 1449 1457 1548 2807 2850 2872 2880 2888 2897 2899 2902 2906 2913 2917 2932 2943 2961 2970 2975 2975 2985 2994 2997 2997 2999 3003 3021 3059", "structure_Å": "Al1 0.00 0.00 2.62; C2 -1.61 1.00 3.24; H3 -2.45 0.55 2.67; H4 -1.51 2.03 2.86; C5 -2.00 1.05 4.73; H6 -2.96 1.60 4.81; C7 -2.23 -0.35 5.30; H8 -2.54 -0.32 6.35; H9 -3.01 -0.88 4.73; H10 -1.30 -0.94 5.24; C11 -0.97 1.82 5.56; H12 -1.30 1.92 6.61; H13 -0.01 1.29 5.57; H14 -0.80 2.83 5.16; C15 1.80 -0.19 3.44; H16 2.47 -0.55 2.62; H17 1.77 -1.05 4.14; C18 2.49 1.00 4.14; H19 2.02 1.13 5.13; C20 2.33 2.31 3.37; H21 2.76 2.22 2.36; H22 1.27 2.59 3.25; H23 2.84 3.14 3.88; C24 3.98 0.70 4.38; H25 4.47 1.52 4.93; H26 4.51 0.59 3.41; H27 4.12 -0.23 4.94; C28 0.31 -3.41 3.24; H29 0.28 -4.50 3.43; H30 -0.12 -2.90 4.11; H31 1.36 -3.11 3.15; C32 -0.45 -3.10 1.96; O33 -0.48 -1.62 1.79; C34 -1.89 -3.65 1.91; H35 -1.80 -4.75 2.01; C36 -2.87 -3.12 2.89; C37 -3.11 -3.75 4.23; H38 -3.88 -3.22 4.79; H39 -2.18 -3.80 4.81; H40 -3.43 -4.80 4.06; O41 -3.57 -2.16 2.50; Al(s) -0.48 -0.95 0.05; Al(s) 0.36 1.59 0.02; Al(s) 0.39 -3.97 0.25; Al(s) -3.03 -2.92 0.35"}}, "notes": ["Whatever has over nine atoms other than H is in a wider cell than the rest. Each energy is taken against its own cell's clean slab.", "No barrier was sought between the gas and its adsorbed state."], "notes_on_the_results": {"doubts": ["acac* moves an atom of the slab by 0.8 Å, so it doesn't simply lie on the face as that was cut."]}, "run_times": ["a search for a fragment's poses with the learned potential PET-MAD (151 atoms): 1,889 s on 16 vCPUs (Intel Xeon).", "a search for a step's saddles with the learned potential PET-MAD (151 atoms): 4,050 s on 16 vCPUs (AMD EPYC).", "rev-vdW-DF2 search for a saddle and its ends in our DFT code, with the learned potential PET-MAD choosing the steps (151 atoms): 7,928 s on 16 vCPUs (AMD EPYC).", "rev-vdW-DF2 relaxation of a slab in our DFT code (110 atoms): 31 s on 16 vCPUs (AMD EPYC).", "rev-vdW-DF2 single point on a slab in our DFT code, with a search for lower electronic states, 3 runs (110 to 151 atoms): 26 to 321 s each on 16 vCPUs (AMD EPYC).", "r²SCAN+rVV10 single point on a slab in our DFT code, with a search for lower electronic states, 2 runs (110 to 151 atoms): 165 to 328 s each on 16 vCPUs (AMD EPYC).", "optB88-vdW single point on a slab in our DFT code, with a search for lower electronic states, 2 runs (110 to 151 atoms): 61 to 85 s each on 16 vCPUs (AMD EPYC).", "RPBE single point on a slab in our DFT code, with a search for lower electronic states, 2 runs (110 to 151 atoms): 47 to 114 s each on 16 vCPUs (AMD EPYC, Intel Xeon).", "searches for saddles and their ends with a learned potential, and not DFT (151 atoms): 49 s on one shared H100.", "rev-vdW-DF2 force constants of an adsorbate by finite differences in our DFT code, 7 runs (151 atoms): 896 to 1,647 s each on 16 vCPUs (AMD EPYC, Intel Xeon)."]}